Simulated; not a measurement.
{"formula": "ScNbAs2", "space_group": "R3m", "property": "plasma frequency and Fermi velocity", "method": {"name": "r²SCAN", "program": "The DFT code and BoltzTraP2 26.3.1", "known_error": "In our tests on 28 metals, its plasma frequencies missed the measured ones by 13% in the median and were mostly too high, most of all in the magnets Fe and FeSn, at 1.7 and 2.6 times the measured."}, "notes": ["BoltzTraP2 interpolated the bands from 13720 irreducible k-points. The sums over the Fermi surface are at 300 K, without spin–orbit coupling. The plasma frequency is Drude's, unscreened. All electrons are taken to have one mean free path λ, which isn't calculated. Correlations that make electrons heavier are left out."], "caution": "Some of these results are doubtful; see the notes after them.", "values": {"plasma_frequency_eV": 0.64, "rms_fermi_velocity_1e5_m_per_s": 2.92, "resistivity_times_mean_free_path_1e-16_ohm_m2": 480, "lowest_plasma_frequency_eV": 0.22, "highest_plasma_frequency_eV": 0.77, "resistivity_times_mean_free_path_along_best_axis_1e-16_ohm_m2": 354, "resistivity_times_mean_free_path_along_worst_axis_1e-16_ohm_m2": null}, "structure": {"cell": {"a": 3.678, "c": 19.472}, "sites": [["Sc", "3a", 0, 0, 0], ["Nb", "3a", 0, 0, 0.1727], ["As", "3a", 0, 0, 0.4233], ["As", "3a", 0, 0, 0.585]], "relaxed_in": "r²SCAN", "starting_structure": "a calculated one from the Alexandria database"}, "ground_state": {"method": "r²SCAN", "program": "dft", "energy_above_hull_meV_per_atom": 76, "magnetic_order": "none"}, "notes_on_the_results": {"notes": ["The plasma frequency is 0.77 eV in the ab plane and 0.22 along c, with a root mean square of 0.64. On their own k-mesh, these sums have 0.035 states per eV and atom at the Fermi level.", "The resistivity times λ is 354 × 10⁻¹⁶ Ω m² in the ab plane and 1600 along c, with a harmonic mean of 480. A product of over 999 isn't given as a value, since it is only rough, and the k-mesh's noise can make it far too low.", "In this method it has few carriers, whose number rests on a slight overlap of the bands, so these figures are only rough."]}, "run_times": {"this_property": ["r²SCAN single point with band energies, 8 runs (4 atoms, 578 k-points): from 10 s (bands at 132 k-points) to 39 s (bands at 728 k-points) on 4 vCPUs, summing to 2.5 min.", "r²SCAN single point with band energies, 7 runs (4 atoms, 578 k-points): from 14 s (bands at 2,128 k-points) to 58 s (bands at 3,430 k-points) on 16 vCPUs, summing to 3.2 min.", "BoltzTraP2, band interpolation and Boltzmann transport, 4 runs (4 atoms, 3 bands): from 2 s (132 irreducible k-points) to 23 s (2,128 irreducible k-points) on 4 vCPUs (Intel Xeon), summing to 33 s.", "BoltzTraP2, band interpolation and Boltzmann transport, 2 runs (4 atoms, 3 bands): 2.4 min (6,228 irreducible k-points) and 14 min (13,720 irreducible k-points) on 32 vCPUs (Intel Xeon).", "Together these used 9.7 vCPU-hours."]}}